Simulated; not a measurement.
{"formula": "Pd2Hg5", "space_group": "P4/mbm", "property": "electric field gradients and quadrupole couplings", "method": {"name": "r²SCAN", "program": "our DFT code", "known_error": "These runs use's own PAW data, which differ from the ground state's."}, "notes": ["The gradients are for atoms at rest. Vzz is the tensor's principal value of largest size. A coupling is the size of eQVzz/h, for the isotope's tabulated quadrupole moment Q (Stone, IAEA, INDC(NDS)-0833, 2021). A site's number counts its element's sites in the structure's order.", "Spin–orbit coupling is left out, which can move the gradients at and beside Hg. In our tests it moved some heavy elements' by next to nothing, and Bi's in Bi₂Se₃ by over half."], "caution": "Some of these results are doubtful; see the notes after them.", "structure": {"cell": {"a": 9.772, "c": 2.971}, "sites": [["Pd", "4g", 0.1801, 0.6801, 0], ["Hg", "2c", 0, 0.5, 0.5], ["Hg", "8j", 0.0641, 0.2041, 0.5]], "relaxed_in": "r²SCAN", "starting_structure": "a measured one from the Crystallography Open Database"}, "values": {"sites": {"Pd": {"Vzz_1e21_V_per_m2": -2.03, "asymmetry": 0.69, "isotope": "105Pd", "quadrupole_coupling_size_MHz": 32.4, "highest_NQR_line_MHz": 9.03}, "Hg1": {"Vzz_1e21_V_per_m2": -24.7, "asymmetry": 0.93, "Vzz_axis": "at right angles to c", "isotope": "201Hg", "quadrupole_coupling_size_MHz": 231, "highest_NQR_line_MHz": 131}, "Hg2": {"Vzz_1e21_V_per_m2": -21.8, "asymmetry": 0.76, "Vzz_axis": "at right angles to c", "isotope": "201Hg", "quadrupole_coupling_size_MHz": 204, "highest_NQR_line_MHz": 112}}}, "ground_state": {"method": "r²SCAN", "program": "our DFT code", "energy_above_hull_meV_per_atom": 55, "magnetic_order": "none"}, "notes_on_the_results": {"notes": ["The gradient at Pd is what is left of large parts that cancel. In our repeats of gradients over 0.3 × 10²¹ V/m² that passed our other checks, our DFT code's and VASP's sizes differed by over a quarter at 3 of 36 sites of Pd.", "At Pd, a coarser mesh of k-points may change the gradient by up to a quarter, or by 0.04 × 10²¹ V/m² where it is small.", "We haven't compared a gradient at Hg1 and Hg2 with measurement, so the known error doesn't cover it.", "Where the asymmetry is near 1, Vzz's sign and axis say little.", "The remaining notes are on the crystal's structure and ground state.", "The crystal's relaxation moved far from the starting structure."]}, "run_times": {"this_property": ["Our DFT code, r²SCAN single point with electric field gradients (14 atoms, 650 k-points): 95 s on 4 vCPUs (Intel Xeon).", "Our DFT code, r²SCAN single point with electric field gradients on a coarser k-mesh as a check (14 atoms, 324 k-points): 17 s on 4 vCPUs (AMD EPYC).", "Together these used 7.5 vCPU-minutes."]}}